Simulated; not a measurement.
{"formula": "Ba2Pd(PO4)2", "space_group": "C2/m", "property": "lattice thermal conductivity", "of": {"temperature_K": 600}, "method": {"name": "the phonons' Boltzmann equation with three-phonon, four-phonon and isotope scattering, and wave-like tunnelling between branches, on forces from r²SCAN", "program": "The DFT code, phono3py 4.13 and FourPhonon 1.3, with our own scripts for the force constants", "known_error": "In our test of r²SCAN near 300 K on 7 crystals with such strongly damped phonons, it was typically a factor of 1.4 from the measured value, and mostly too low."}, "notes": ["The crystal is taken as perfectly ordered, and any mixing of its elements on one kind of site, as in a solid solution, would usually lower the conductivity, and greatly if their masses differ widely.", "The conductivity is a mean over directions, for the perfect lattice as it is at 0 K, whether or not that survives to this temperature.", "The force constants were fitted to the forces in 108 randomly displaced supercells, with Born charges found by perturbation theory with r²SCAN.", "The strongest bonds set the cubic forces' share, which says little of a loosely held atom.", "The carriers' medians are weighted by the heat that each mode carries, and that of the free path needn't be the product of the other two. These medians follow whichever modes still carry the heat, so more scattering can raise them.", "Branches are counted from the lowest at each wavevector.", "The phonons' mesh has 630 wavevectors, and a listed mode's share of the heat is that of all its equivalent wavevectors together. The modes nearest Γ also stand for the longer waves that the mesh misses, so their shares, and those of the lowest frequencies, depend on the mesh. The four-phonon rates are sampled at random, so the lifetime and share of a mode that is scattered mostly that way can be far off.", "Tunnelling between branches is in the conductivity, and is left out of the shares of the heat and of the medians.", "An element's sites are numbered in the order in which the structure lists them.", "Wavevectors q are in the reciprocal axes of the conventional cell.", "The remaining notes are on the crystal's structure and ground state.", "In our tests on compounds of Rh, Ir, Pd, Pt or Au with oxygen or a halogen, the gap in r²SCAN was typically 30 to 50% narrower than HSE06's, which may itself be too wide."], "caution": "Some of these results are doubtful; see the notes after them.", "structure": {"cell": {"a": 12.248, "b": 5.196, "c": 6.909, "beta": 104.83}, "sites": [["Ba", "4i", 0.3283, 0, 0.2867], ["Pd", "2a", 0, 0, 0], ["P", "4i", 0.3644, 0, 0.7949], ["O", "4i", 0.2446, 0, 0.6554], ["O", "4i", 0.453, 0, 0.6777], ["O", "8j", 0.1274, 0.2598, 0.0648]], "relaxed_in": "r²SCAN", "starting_structure": "a calculated one, made by putting other elements into a structure from the Materials Project or the Crystallography Open Database and relaxing it with the learned potential PET-OMat"}, "values": {"conductivity_W_per_m_K": 1.9, "conductivity_by_axis_W_per_m_K": {"a": 1.7, "b": 2.5, "c": 1.5}, "principal_conductivities_W_per_m_K": [1.5, 1.8, 2.5], "isotopically_pure_conductivity_W_per_m_K": 1.9, "conductivity_in_100_nm_grains_W_per_m_K": 1.6, "conductivity_by_axis_within_one_100_nm_grain_W_per_m_K": {"a": 1.3, "b": 2.1, "c": 1.3}, "frequency_below_which_heat_is_carried_in_100_nm_grains_cm-1": {"50%": 53, "90%": 314}, "percent_of_heat_by_the_lowest_three_branches_in_100_nm_grains": 71, "lattice_thermal_diffusivity_mm2_per_s": 0.86, "isochoric_heat_capacity_MJ_per_m3_K": 2.24, "heat_carriers": {"median_free_path_nm": 16, "median_speed_km_per_s": 2.5, "median_lifetime_ps": 5.6, "percent_of_heat_capacity_that_carries_half_the_heat": 0.82}, "frequency_below_which_heat_is_carried_cm-1": {"50%": 47, "90%": 240}, "percent_of_heat_by_frequency_cm-1": {"0 to 100": 82, "100 to 200": 7, "200 to 300": 3, "300 to 400": 1, "400 to 500": 1, "500 to 600": 1, "over 600": 4}, "percent_of_heat_by_branch": {"1": 30, "2": 25, "3": 23, "4": 3, "5": 2, "6": 2, "7 to 39": 17}, "modes_that_carry_the_most_heat": [{"branch": 3, "at": "q = (0, 1/9, 0)", "equivalent_wavevectors": 2, "frequency_cm-1": 41, "speed_km_per_s": 5.3, "lifetime_ps": 16, "percent_of_heat": 3.5}, {"branch": 3, "at": "q = (1/5, 0, 0)", "equivalent_wavevectors": 2, "frequency_cm-1": 28, "speed_km_per_s": 4.9, "lifetime_ps": 20, "percent_of_heat": 2.7}, {"branch": 3, "at": "q = (0, 1/9, 1/7)", "equivalent_wavevectors": 4, "frequency_cm-1": 47, "speed_km_per_s": 4.7, "lifetime_ps": 9.6, "percent_of_heat": 2.5}, {"branch": 1, "at": "q = (1/5, 0, 0)", "equivalent_wavevectors": 2, "frequency_cm-1": 13, "speed_km_per_s": 2.4, "lifetime_ps": 80, "percent_of_heat": 2.4}, {"branch": 1, "at": "q = (0, 0, 1/7)", "equivalent_wavevectors": 2, "frequency_cm-1": 15, "speed_km_per_s": 2.3, "lifetime_ps": 55, "percent_of_heat": 2.1}, {"branch": 3, "at": "q = (1/5, 1/9, 0)", "equivalent_wavevectors": 4, "frequency_cm-1": 47, "speed_km_per_s": 4.9, "lifetime_ps": 7.2, "percent_of_heat": 2.1}, {"branch": 1, "at": "q = (1/5, 1/9, 0)", "equivalent_wavevectors": 4, "frequency_cm-1": 18, "speed_km_per_s": 2.1, "lifetime_ps": 34, "percent_of_heat": 1.9}, {"branch": 2, "at": "q = (1/5, 1/9, 0)", "equivalent_wavevectors": 4, "frequency_cm-1": 25, "speed_km_per_s": 2.8, "lifetime_ps": 20, "percent_of_heat": 1.8}], "heat_capacity_weighted_anharmonic_linewidth_percent_of_frequency": 4.5, "cubic_forces_at_classical_thermal_displacements_percent_of_harmonic": 20, "four_phonon_percent_of_heat_carrying_phonons_scattering": 19, "tunnelling_percent_of_conductivity": 14}, "ground_state": {"method": "r²SCAN", "program": "dft", "energy_above_hull_meV_per_atom": 6, "magnetic_order": "none"}, "notes_on_the_results": {"notes": ["The direction of the lowest principal value lies 19° from c.", "The conductivity would be 23% higher without four-phonon scattering, and 1% lower in the relaxation-time approximation.", "Our own correction for the longest sound waves, which phono3py's mesh samples poorly, gives 12% of the conductivity.", "The grains' walls are taken to scatter every phonon. The conductivity in grains includes 0.27 W/(m K) of tunnelling, which was calculated again with the walls' scattering added to the modes' widths. The values by axis within one grain include tunnelling.", "Tunnelling isn't calculated again for the mean values without four-phonon scattering and with one isotope of each element, but is held at 0.27 W/(m K).", "By the fitted force constants, the lowest optical mode at Γ is 75 cm⁻¹, moving the atoms mostly along b, with 81% of its kinetic energy on Ba and 14% on O; and the lowest mode of the waves that double the cell, at q = (1, 0, 1/2), is 38 cm⁻¹, moving the atoms mostly along b, with 43% of its kinetic energy on Ba, 25% on O (11% on O3), 18% on Pd and 13% on P. Under 40 cm⁻¹ the fit can be off by tens of cm⁻¹, and can hide a weak instability. A mode can be low because its atoms are heavy, so these shares needn't show which atom is held most loosely.", "At 600 K its phonons are strongly damped. Heat then also shifts their frequencies, which is left out, and can change the value by a third or more.", "A separate calculation of its harmonic spectrum, by frozen waves, found no imaginary mode at its own wavevectors."]}, "run_times": {"this_property": ["Drawing of randomly displaced supercells: 1 s on 4 vCPUs (AMD EPYC).", "r²SCAN single point, 98 runs: from 6 s (39 atoms, 16 k-points) to 22 s (65 atoms, 18 k-points) on 16 vCPUs (AMD EPYC), summing to 18 min.", "r²SCAN single point, 14 runs: from 20 s to 25 s (both of those: 39 atoms, 2×2×2 k-mesh) on 4 vCPUs (AMD EPYC), summing to 5.4 min.", "r²SCAN DFPT permittivity and Born charges with their ground state (13 atoms, 72 k-points, further k-points of its own for the field's response): 56 s on 4 vCPUs (Intel Xeon 6975P-C).", "phono3py and FourPhonon, phonon Boltzmann transport with three-phonon scattering and randomly sampled four-phonon processes, after a fit of force constants to given forces (13 atoms, 630 three-phonon q-points): 12 min on 16 vCPUs (AMD EPYC).", "Together these used 8.4 vCPU-hours."]}}